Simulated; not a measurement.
{"material": "amorphous Al₇₀Zr₂₄Si₆ oxide", "nominal_atomic_percent": {"Al": 26.42, "O": 62.26, "Si": 2.26, "Zr": 9.06}, "how_its_cells_were_made": "The learned potential PET-MAD-S 1.6 cooled 6 melts of about 98 atoms (starting temperature 3300 to 3900 K) at 72 to 87 K/ps, with its pressure corrected to DFT's, to 45% of their starting temperature, and then to 300 K in a few ps. VASP, in r²SCAN+rVV10 without spin, then relaxed each glass's atoms and volume at 0 K. Springs kept the hot anions from pairing. So fast a quench leaves more disorder than a real glass has, and the composition may really crystallise or unmix.", "cell": "Number 5 of 6. One cell's values scatter about the glass's.", "atoms_in_the_cell": {"Al": 26, "O": 61, "Si": 2, "Zr": 9}, "structure": {"method": "A learned potential's quench, last relaxed in r²SCAN+rVV10 by our DFT code.", "cubic_cell_side_angstrom": 10.295, "positions_angstrom": {"Al": [[9.4, 10.24, 8.18], [9.34, 4.03, 3.75], [1.37, 1.99, 9.9], [7.52, 7.45, 7.09], [3.34, 7.53, 10.17], [1.07, 7.93, 4.68], [8.34, 6.85, 4.07], [2.51, 3.2, 6.63], [8.57, 1.5, 10.08], [1.82, 9.52, 2.08], [7.46, 4.29, 5.95], [3.36, 7.32, 6.86], [8.77, 9.14, 1.67], [6.97, 0.89, 4.3], [0.5, 5.76, 6.1], [2.71, 1.82, 2.14], [5.73, 8.44, 5.24], [1.92, 0.34, 5.29], [5.62, 1.97, 1.84], [2.12, 9.59, 9.01], [9.19, 9.71, 5.66], [7.87, 7.13, 0.39], [10.07, 2.4, 6.2], [2.71, 4.43, 9.87], [4.61, 0.56, 6.35], [8.14, 4.33, 0.89]], "O": [[9.65, 2.47, 4.47], [3.14, 3.58, 8.26], [8.51, 0.06, 4.17], [8.39, 7.47, 2.45], [2.53, 0.96, 8.96], [7.29, 7.6, 5.23], [5.85, 3.41, 8.68], [0.48, 9.19, 8.52], [1.19, 1.19, 1.2], [9.12, 5.66, 10.18], [4.27, 2.48, 2.89], [4.35, 7.29, 5.37], [3.42, 0.09, 1.85], [8.1, 5.06, 4.43], [2.74, 8.09, 8.36], [2.14, 6.14, 10.05], [5.89, 8.32, 7.14], [0.61, 9.45, 5.38], [6.75, 2.63, 4.72], [10.1, 1.41, 9.16], [9.33, 8.21, 0.19], [7.02, 8.82, 0.8], [4.58, 8.87, 9.92], [9.86, 7.06, 4.99], [9.14, 3.6, 2.12], [6.4, 3.49, 1.5], [4.09, 6.09, 7.88], [1.93, 8.71, 0.35], [0.04, 9.5, 2.45], [4.1, 2.23, 6.06], [6.9, 5.72, 1.0], [8.68, 0.75, 1.37], [5.15, 0.53, 8.0], [7.05, 7.25, 9.02], [2.17, 8.22, 3.35], [5.12, 5.18, 3.02], [4.16, 7.44, 1.48], [5.46, 1.1, 0.33], [7.86, 0.27, 9.06], [1.48, 1.8, 6.18], [8.31, 3.22, 9.83], [5.7, 4.58, 6.13], [2.48, 5.54, 2.83], [0.8, 4.05, 6.81], [8.63, 8.83, 7.12], [1.9, 6.86, 5.88], [1.78, 0.7, 3.56], [5.38, 8.42, 3.45], [4.49, 5.01, 0.2], [1.55, 3.06, 2.85], [2.88, 4.13, 5.02], [0.48, 4.87, 4.38], [6.26, 0.64, 2.74], [3.04, 2.77, 0.44], [0.95, 3.74, 9.65], [9.35, 0.85, 6.66], [8.71, 3.42, 6.87], [10.27, 6.21, 7.8], [5.94, 10.26, 5.38], [3.27, 9.81, 6.0], [7.64, 5.66, 7.2]], "Si": [[5.53, 4.92, 1.46], [1.89, 4.37, 3.7]], "Zr": [[9.64, 4.32, 8.57], [5.19, 9.36, 1.68], [5.77, 5.3, 8.22], [10.13, 1.29, 2.79], [4.46, 2.07, 9.12], [3.83, 6.94, 3.4], [4.91, 3.52, 4.62], [0.48, 7.32, 9.46], [6.24, 9.28, 8.94]]}}, "density": {"method": "The volume that VASP's r²SCAN+rVV10 gave after the learned potential's quench.", "known_error": "It was 4% from the measured density (root mean square) in 45 oxide glasses and dense films.", "g_per_cm3": 3.89}, "thermal_conductivity": {"method": "Calculated by the harmonic theory of Allen and Feldman, in r²SCAN+rVV10 without spin, by our plane-wave PAW DFT code. That relaxed the cell's atoms again at its volume, to 0.003 eV/Å, and found its force constants by perturbation theory, at 500 eV and Γ. They were interpolated to 4×4×4 wavevectors, with the long-ranged forces of the Born charges. A mode's diffusivity sums its couplings to the others by the heat flux, and we gave that sum's delta function a Gaussian's standard deviation of 1.5 meV, which is four spacings of the lower half of the modes. The modes have Bose–Einstein statistics, and the structure is frozen at every temperature. Anharmonicity, the long free paths of sound waves, any electrons' heat and a film's interfaces are left out.", "known_error": "It usually reads low, and it failed its check on films. For about 55 bulk oxide glasses at room temperature, it gave a median 0.8 of the measured value, and 0.65 to 1.1 for eight in ten. About a quarter of those were measured as diffusivities, which we multiplied by our own heat capacities. For 19 oxide and nitride films the median was 0.8 too, but that range was 0.5 to 1.6, and it predicted the changes between one laboratory's films no better than assuming none. In–Zn and In–Ga–Zn oxides read 0.45 to 0.75, and no oxide of Hf or Zr could be checked. Other temperatures are nearly unchecked, and the cold values can be much lower still, as Si₃N₄'s was at 100 K.", "at_300_k_w_per_m_k": 1.25, "along_x_y_and_z_at_300_k_w_per_m_k": [1.23, 1.35, 1.16], "by_temperature_w_per_m_k": {"100 K": 0.501, "150 K": 0.771, "200 K": 0.98, "250 K": 1.13, "300 K": 1.25, "400 K": 1.4, "500 K": 1.48, "600 K": 1.53}}, "dielectric_response": {"method": "Perturbation theory in r²SCAN+rVV10 by our DFT code, on a shifted 2×2×2 mesh, with the ions' part from the harmonic modes at Γ. One soft mode can dominate that part in a cell.", "known_error": "These weren't themselves checked against measurements. In 356 oxide cells both constants were a median 2% above those of a method in VASP, whose static constant erred by about 25% against measured oxides. That one was 1.6 to 1.8 times too high for five of nine films with much La or Zr, and only 0.4 to 0.6 of the four highest measured constants, those of Nb₂O₅, SrTa₂O₆, LaLuO₃ and a bismuth borate.", "electronic_dielectric_constant": 3.34, "static_dielectric_constant": 11.7, "mean_born_charges_e": {"Al": 2.91, "O": -2.04, "Si": 3.33, "Zr": 4.7}}, "run_times": ["r²SCAN+rVV10 relaxation, perturbation theory with a field and Allen–Feldman sums in our DFT code (98 atoms): 385 s on 16 vCPUs (AMD EPYC)."]}